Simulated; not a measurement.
{"step": "CC(O)CC(CF3)O* → CCCC(CF3)O* + O*", "face": "θ-CuAl₂(101)", "about": "Part of a network of reactions for the thermal atomic layer deposition of CuAl2 on itself. The slab was cut from the crystal at rev-vdW-DF2's lattice (a = 6.044, c = 4.870 Å), and is 6.3 Å thick, with its lowest 42% of atoms held and Al and Cu outermost. In rev-vdW-DF2 its surface energy is 20% above that of the lowest face that was tried, (001), at chemical potentials midway between those of the film's equilibria with its two neighbouring solids. In rev-vdW-DF2's tests of this slab with Cl, CO and an adatom, a finer k-mesh than the energies' moved an energy of adsorption by up to 0.03 eV (2.5%), a wider cell (where the site was the same) by 0.01 eV (1.1%), and more held layers by 0.11 eV (10.4%), where the percentages are of those energies' mean size. By rev-vdW-DF2's static energies this ending would take up more Al even at the film's Al-poor limit, so a lone fragment here binds to a face that would probably be partly covered. The film is taken to be this form of the crystal, though it may grow in another, or be amorphous.", "method": "Plane-wave PAW DFT in our DFT code. rev-vdW-DF2 made the structures and vibrations, from starts that learned potentials proposed, and r²SCAN+rVV10, optB88-vdW and RPBE are single points on those structures. optB88-vdW is close kin to rev-vdW-DF2, so their agreement shows little, and RPBE has no dispersion, so it binds large fragments too weakly. A star marks what is adsorbed. Each fragment is alone in its cell on a clean face, where a film that grows is crowded and rough. Energies are electronic, with no zero-point energy unless they say so. The slab is Al64Cu32, with its lowest 40 atoms held, in a cell of 1.88 nm² by 25 Å, with a dipole correction. Its k-mesh is 2×2 shifted for structures and 2×2 shifted for energies, which are extrapolated from a Gaussian smearing of 0.2 eV. Each energy had a search for lower electronic states. rev-vdW-DF2's also tested for a magnet, and the other methods have spin only where it found one. Wavenumbers are with the slab held still, so by the reduced mass the stretch of a bond to one of its atoms is too low, by up to about half where that atom is much the lighter. Reactants and products are each at their lowest found, and apart, from runs that aren't among those timed here. Atoms count as bonded within 1.22 times the sum of their covalent radii plus 0.1 Å, and hollows of different stacking aren't told apart.", "search": "The learned potential PET-MAD began 18 scans and 40 guesses with the bonds half made, and refined the lowest, which it also tried at 24 other places. Another learned potential climbed from 32 copies of the lowest tops. DFT tried 3 of the lowest paths, and a lower one may exist. Moves between sites and conformers are taken to be faster than the step. One calculator jumped between all these structures, which is the likely cause of any warning on its trajectory's energy.", "known_errors": ["Against 15 barriers of small molecules on Ru, Rh, Ir and NiAl, derived from measurements (three are those of functionals that match molecular beams, one of them RPBE), the mean absolute error was 0.41 eV (46% of the mean size) in rev-vdW-DF2, 0.50 (55%) in r²SCAN+rVV10, 0.35 (39%) in optB88-vdW and 0.16 (18%) in RPBE. On average rev-vdW-DF2 put the 7 from the gas 0.56 eV (77%) too low, the 5 splittings on the surface 0.29 eV (31%) too low and the 3 recombinations 0.28 eV (22%) too high. In rev-vdW-DF2, 29 differences between them of over 0.2 eV (0.87 on average) were 58% off, and 86% had the right sign. So rev-vdW-DF2 missed our pass mark (0.2 eV and 25%, with differences under 50% off and 85% right in sign). RPBE met it. Trends between faces are barely tested. No measured case had a halogen, a precursor or a large ligand, or was on Mo or a silicide.", "A random 162 steps were searched again on PET-MAD alone, about three times as hard and from another seed. In rev-vdW-DF2 its top was over 0.1 eV lower (about 14% of a typical barrier) in 24, and that much higher in 11. Only 10 of the lower ones were converged saddles that lead to the products, and those were at most 0.5 eV lower.", "As a test of the program alone, VASP made r²SCAN+rVV10 single points on the same structures for 1099 steps of smaller fragments without spin. Its barriers differed from our DFT code's by a mean 0.004 eV (0.6% of their mean size), and by at most 0.03."], "outcome": "The top is a saddle that was converged on DFT's forces, with a negative curvature along its mode. DFT relaxations from its two sides gave the structures before and after it. Those could stop at 0.05 eV/Å, so either may be a shelf and no true minimum.", "top_above_the_reactants_eV": {"rev-vdW-DF2": 1.07, "r²SCAN+rVV10": 1.15, "optB88-vdW": 0.96, "RPBE": 0.9, "range": "0.25 eV, 25% of their mean size (0.19 eV without RPBE)"}, "reaction_energy_eV": {"rev-vdW-DF2": -0.75, "r²SCAN+rVV10": -0.94, "optB88-vdW": -0.88, "RPBE": -0.75, "range": "0.19 eV, 23% of their mean size (0.19 eV without RPBE)", "signs": "agree"}, "rates": {"about": "By transition-state theory, at kT/h over the highest in free energy of the top and the two sides, with no tunnelling, diffusion or count of equivalent paths. Where two fragments meet, a constant is per site, and is to be multiplied by both coverages. The adsorbate's atoms vibrate harmonically on a rigid slab, with imaginary modes and those under 50 cm⁻¹ raised to that, which understates the entropy of what is loosely bound.", "°C": [200, 300, 400], "forward": {"rev-vdW-DF2_zero_point_change_to_the_top_eV": -0.06, "rev-vdW-DF2_prefactor_over_the_top_at_300_°C_per_s": "1.6e+13", "log10_rate_constant_per_s": {"rev-vdW-DF2": [2.4, 4.3, 5.7], "r²SCAN+rVV10": [1.5, 3.6, 5.1], "optB88-vdW": [3.6, 5.3, 6.6], "RPBE": [4.2, 5.9, 7.0], "range": [2.7, 2.3, 1.9], "range_without_RPBE": [2.1, 1.7, 1.5]}}, "backward": {"rev-vdW-DF2_zero_point_change_to_the_top_eV": -0.02, "rev-vdW-DF2_prefactor_over_the_top_at_300_°C_per_s": "4.4e+12", "log10_rate_constant_per_s": {"rev-vdW-DF2": [-6.6, -3.2, -0.8], "r²SCAN+rVV10": [-9.5, -5.6, -2.9], "optB88-vdW": [-6.8, -3.4, -1.0], "RPBE": [-4.7, -1.7, 0.5], "range": [4.8, 3.9, 3.4], "range_without_RPBE": [2.9, 2.4, 2.1]}}}, "in_rev-vdW-DF2": {"apart": {"CC(O)CC(CF3)O*": "C to 3 Al; O to 1 Al (×2); C to 1 Al and 1 Cu", "CCCC(CF3)O*": "C to 1 Al and 1 Cu (×2); C to 1 Al; O to 1 Al", "O*": "O to 3 Al"}, "along_the_path": {"before": {"eV_against_the_top_on_the_structures_mesh": -0.72, "parting_C2–O3_Å": 1.31, "bonded": "C to 3 Al and 1 Cu; C to 1 Al (×2); O to 1 Al (×2); C to 1 Al and 1 Cu"}, "top": {"eV_against_the_top_on_the_structures_mesh": 0.0, "parting_C2–O3_Å": 1.87, "bonded": "C to 2 Al and 1 Cu; C to 1 Al (×2); O to 2 Al; C to 1 Al and 1 Cu; O to 1 Al"}, "after": {"eV_against_the_top_on_the_structures_mesh": -0.83, "parting_C2–O3_Å": 3.0, "bonded": "C to 2 Al and 1 Cu; O to 2 Al and 1 Cu; C to 1 Al and 1 Cu; C to 1 Al; O to 1 Al"}}, "at_the_top": {"bonds_to_the_slab_Å": {"C1–Al(s)": [1.99, 2.11], "C1–Cu(s)": [2.06], "C2–Al(s)": [2.42], "O3–Al(s)": [1.82, 1.84], "C4–Cu(s)": [2.1], "C4–Al(s)": [2.21], "C5–Al(s)": [2.31], "O6–Al(s)": [1.88]}, "own_bonds_Å": {"C1–C2": 1.32, "C2–C4": 1.41, "C4–C5": 1.38, "C5–O6": 1.32, "C5–C7": 1.52, "C7–F8": 1.36, "C7–F9": 1.35, "C7–F10": 1.35}, "bader_charge_e": -3.79, "bader_charges_e": {"C1": -1.14, "C2": -0.06, "O3": -1.42, "C4": -0.46, "C5": 0.65, "O6": -1.26, "C7": 1.77, "F8": -0.62, "F9": -0.63, "F10": -0.62}, "work_function_eV": {"clean": 4.58, "with_it": 4.95}, "d_band_centre_of_the_bonded_atoms_when_clean_eV": -3.3, "largest_move_of_a_slab_atom_Å": 1.05, "wavenumbers_cm-1": "410i 21 30 57 112 174 189 221 252 262 332 395 423 452 464 493 518 541 616 629 690 702 762 1024 1070 1129 1165 1275 1449 1589", "structure_Å": "C1 0.00 0.00 0.60; C2 0.93 -0.85 1.02; O3 0.16 -2.55 0.98; C4 2.33 -0.98 1.14; C5 3.11 -0.48 2.17; O6 4.33 -0.06 1.88; C7 2.62 -0.16 3.58; F8 2.35 1.17 3.69; F9 1.49 -0.83 3.88; F10 3.55 -0.47 4.50; Al(s) 0.62 1.80 0.02; Cu(s) -1.74 0.70 -0.24; Al(s) -1.09 -1.69 -0.02; Al(s) 1.01 -3.67 -0.21; Cu(s) 3.23 -2.33 -0.20; Al(s) 3.82 0.26 0.10"}}, "notes": ["Whatever has over nine atoms other than H is in a wider cell than the rest. Each energy is taken against its own cell's clean slab."], "doubts": ["Some of these results are doubtful; see the notes after them."], "notes_on_the_results": {"doubts": ["CCCC(CF3)O* moves an atom of the slab by 0.98 Å, so it doesn't simply lie on the face as that was cut.", "The top moves an atom of the slab by 1.05 Å, so it doesn't simply lie on the face as that was cut."]}, "run_times": ["a search for a fragment's poses with the learned potential PET-MAD (106 atoms): 1,361 s on 16 vCPUs (Intel Xeon).", "a search for a step's saddles with the learned potential PET-MAD (106 atoms): 662 s on 16 vCPUs (AMD EPYC).", "rev-vdW-DF2 search for a saddle and its ends in our DFT code, with the learned potential PET-MAD choosing the steps, 2 runs (106 atoms): 937 to 1,263 s each on 16 vCPUs (AMD EPYC, Intel Xeon).", "rev-vdW-DF2 relaxation of a slab in our DFT code (96 atoms): 142 s on 16 vCPUs (Intel Xeon).", "rev-vdW-DF2 single point on a slab in our DFT code, with a search for lower electronic states, 3 runs (96 to 106 atoms): 40 to 200 s each on 16 vCPUs (AMD EPYC, Intel Xeon).", "r²SCAN+rVV10 single point on a slab in our DFT code, with a search for lower electronic states, 2 runs (96 to 106 atoms): 136 to 266 s each on 16 vCPUs (Intel Xeon).", "optB88-vdW single point on a slab in our DFT code, with a search for lower electronic states, 2 runs (96 to 106 atoms): 31 to 131 s each on 16 vCPUs (AMD EPYC, Intel Xeon).", "RPBE single point on a slab in our DFT code, with a search for lower electronic states, 2 runs (96 to 106 atoms): 27 to 76 s each on 16 vCPUs (AMD EPYC, Intel Xeon).", "searches for saddles and their ends with a learned potential, and not DFT (106 atoms): 29 s on one shared H100.", "rev-vdW-DF2 force constants of an adsorbate by finite differences in our DFT code, 2 runs (106 atoms): 1,116 to 1,763 s each on 16 vCPUs (AMD EPYC, Intel Xeon)."]}